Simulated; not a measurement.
{"material": "amorphous As₂₇Si₂₃Se₅₀", "family": "infrared chalcogenide glasses", "design": {"base": "Se", "second": "As", "second_percent": 27, "third": "Si", "third_percent": 23, "fourth": null, "fourth_percent": 0}, "nominal_atomic_percent": {"As": 27.0, "Se": 50.0, "Si": 23.0}, "method": "One cell of this glass, which learned potentials quenched from the melt and DFT then relaxed. One cell's values scatter about the glass's. The melts were cooled under a load, which was chosen to bring six trial glasses near their measured densities. So fast a quench leaves more disorder than a real glass has, and the composition may really crystallise or unmix. VASP then calculated the cells in r²SCAN+rVV10 at one k-point, without spin. A cell counts as relaxed if no force is over 0.15 eV/Å. A learned potential proposes how the ions follow a strain or a field, and directions in which it slides are pinned. That can leave one cell's modulus a fifth too high. The moduli are Voigt's averages, an upper bound. Neighbours are counted within 0.4 Å of the sum of their covalent radii but not across four-membered rings, and their means are over the atoms. The mean bond length averages each kind of bond's median. The formation energy is from the elements' crystals and molecules, whose runs had their own cutoff and k-meshes, with no correction. The electrons' responses are plain r²SCAN's. The spectrum is of independent electrons on a finer mesh, with the empty bands raised by HSE06's shift. Tauc's line is fitted where α is 100,000 to 400,000 per cm. The index is at 1550 nm, from that spectrum alone. The index leaves out the defects' absorption, below the Tauc gap or under 0.25 eV in r²SCAN. A nearly gapless cell's index can be a fifth from the others'.", "check_against_measurements": {"summary": "Against measurements on chalcogenide films and glasses, this method's mean error, and its root-mean-square error in a change, were: density 3% low and 4% (32 cases, and 1 with no value); Young's modulus 14% low and 20% (32 cases); index 7% high and 11% (18 cases); dielectric constant κ 4% high and 24% (8 cases, and 2 with no value); Tauc gap 22% low and 29% (27 cases). Over amorphous materials of all sorts, they were 1% high and 2% for 50 bond lengths, and 1% high and 13% for 53 coordination numbers. Between like materials the Tauc gap did no better than predicting no change. There were too few cases to judge dielectric constant κ. No formation energy or thermal conductivity was compared.", "properties": {"density": {"bar": "met", "least_change_taken_as_resolved": "10%"}, "Young's modulus": {"bar": "missed, with an error in a change of 20%, against a bar of 13% and 44% for predicting no change", "least_change_taken_as_resolved": "22%"}, "refractive index": {"bar": "missed, with an error in a change of 11%, against a bar of 3.5% and 22% for predicting no change", "least_change_taken_as_resolved": "13%"}, "mean bond length": {"bar": "missed, with an error in a change of 2.7% among films, against a bar of 2% and 22% for predicting no change", "least_change_taken_as_resolved": "4%"}, "mean coordination number": {"bar": "missed, with an error in a change of 13% (15% among films), against a bar of 10% and 69% for predicting no change", "least_change_taken_as_resolved": "17%"}}, "failed": {"Tauc gap, between like materials": "an error in a change of 29%, against a bar of 9% and 24% for predicting no change"}}, "atoms_in_the_cell": {"As": 26, "Se": 48, "Si": 22}, "density_g_per_cm3": 3.684, "youngs_modulus_gpa": 14.956, "mean_coordination": 2.729, "mean_bond_length_angstrom": 2.352, "formation_energy_ev_per_atom": -0.238, "static_dielectric_constant": 6.92, "refractive_index": 2.424, "tauc_gap_ev": 2.118, "bulk_modulus_gpa": 10.721, "shear_modulus_gpa": 5.9, "electronic_dielectric_constant": 5.539, "hse06_gap_between_levels_at_gamma_ev": 1.735, "failures": [], "structure_from_the_learned_potential": {"cubic_cell_side_angstrom": 14.214, "positions_angstrom": {"As": [[10.487, 8.65, 11.066], [12.467, 13.478, 8.408], [9.173, 11.737, 11.796], [6.85, 5.246, 1.201], [11.326, 10.623, 12.256], [3.477, 4.453, 2.962], [4.436, 5.252, 0.816], [7.047, 4.673, 3.567], [13.606, 13.862, 10.609], [1.948, 13.254, 2.187], [0.169, 0.428, 7.33], [5.02, 5.756, 4.4], [11.573, 6.97, 12.734], [4.971, 7.898, 3.161], [0.353, 1.66, 9.469], [1.686, 1.142, 0.964], [7.275, 10.907, 3.787], [8.521, 8.389, 12.609], [10.673, 0.955, 8.407], [3.776, 11.554, 5.542], [3.768, 12.951, 7.625], [10.576, 8.9, 13.932], [5.483, 12.578, 4.044], [9.27, 6.066, 12.919], [14.051, 12.256, 1.42], [6.725, 7.695, 1.399]], "Se": [[2.038, 7.853, 8.578], [10.235, 6.217, 8.987], [4.278, 3.31, 13.643], [6.071, 2.021, 9.827], [1.885, 14.037, 13.164], [9.0, 1.691, 0.719], [1.43, 4.552, 6.66], [0.592, 5.589, 0.443], [12.295, 1.307, 13.791], [8.045, 3.8, 7.181], [7.702, 7.637, 5.973], [1.743, 8.814, 0.933], [12.498, 7.665, 2.599], [1.28, 13.92, 4.42], [3.063, 6.597, 12.033], [5.298, 14.097, 0.656], [9.818, 0.582, 6.203], [4.576, 2.304, 3.128], [8.749, 11.131, 5.679], [6.291, 9.956, 10.289], [4.43, 4.342, 7.821], [5.028, 13.356, 11.225], [9.391, 3.223, 10.632], [11.065, 4.572, 1.168], [14.197, 5.367, 10.021], [11.727, 3.02, 7.67], [2.613, 1.805, 10.326], [11.969, 12.445, 4.686], [7.548, 11.538, 13.506], [9.715, 9.957, 8.632], [13.136, 6.974, 6.627], [1.643, 7.192, 4.02], [10.476, 12.544, 1.177], [4.104, 10.858, 13.453], [13.594, 4.227, 3.809], [11.913, 1.348, 3.216], [9.752, 14.02, 11.771], [6.674, 5.821, 10.226], [10.426, 5.499, 4.855], [7.59, 13.163, 8.728], [0.305, 10.593, 3.087], [8.889, 7.947, 2.435], [3.629, 1.013, 6.777], [4.954, 9.718, 6.614], [6.725, 0.037, 5.203], [0.442, 10.932, 6.739], [0.218, 8.57, 11.932], [1.047, 12.184, 10.152]], "Si": [[3.994, 13.173, 13.255], [3.986, 1.71, 1.031], [6.453, 4.032, 8.813], [9.887, 4.001, 8.539], [1.444, 7.348, 13.448], [11.859, 5.504, 3.084], [5.793, 11.37, 12.006], [8.247, 13.182, 6.488], [4.103, 2.219, 8.659], [0.251, 5.801, 5.184], [0.002, 12.038, 4.801], [1.385, 12.691, 7.932], [10.343, 0.129, 13.972], [8.471, 6.484, 4.143], [6.225, 9.018, 4.85], [0.497, 7.233, 2.041], [12.185, 13.344, 2.586], [11.131, 2.295, 1.304], [8.884, 5.459, 10.703], [0.575, 6.186, 7.993], [1.353, 7.11, 10.596], [8.153, 11.121, 9.563]]}}, "structure_relaxed_by_dft": {"cubic_cell_side_angstrom": 14.203, "positions_angstrom": {"As": [[11.29, 8.701, 10.754], [12.423, 13.496, 8.429], [9.144, 11.65, 11.742], [6.864, 5.187, 1.166], [11.559, 10.742, 12.148], [3.461, 4.413, 2.954], [4.422, 5.207, 0.813], [7.05, 4.628, 3.545], [13.542, 13.841, 10.639], [1.894, 13.179, 2.144], [0.154, 0.479, 7.366], [5.034, 5.712, 4.397], [11.655, 7.154, 12.785], [4.98, 7.833, 3.103], [0.259, 1.676, 9.525], [1.656, 1.106, 0.952], [7.251, 10.926, 3.774], [9.183, 8.717, 12.08], [10.603, 0.972, 8.445], [3.699, 11.508, 5.527], [3.723, 12.841, 7.66], [10.783, 9.224, 13.936], [5.427, 12.566, 4.045], [9.232, 6.397, 12.882], [13.959, 12.235, 1.382], [6.713, 7.637, 1.323]], "Se": [[2.029, 7.819, 8.631], [10.166, 6.272, 9.005], [4.243, 3.259, 13.639], [6.002, 2.079, 9.947], [1.839, 13.982, 13.145], [9.001, 1.732, 0.684], [1.35, 4.475, 6.781], [0.693, 5.519, 0.515], [12.287, 1.252, 13.746], [8.002, 3.776, 7.232], [7.675, 7.631, 5.921], [1.878, 8.733, 1.057], [12.556, 7.632, 2.615], [1.276, 13.848, 4.405], [3.117, 6.5, 12.04], [5.255, 14.001, 0.637], [9.81, 0.544, 6.225], [4.581, 2.262, 3.116], [8.57, 11.055, 5.823], [6.346, 9.936, 10.182], [4.415, 4.303, 7.793], [4.983, 13.294, 11.18], [9.343, 3.278, 10.684], [11.144, 4.575, 1.098], [14.101, 5.434, 10.131], [11.666, 3.035, 7.711], [2.533, 1.899, 10.363], [11.898, 12.438, 4.663], [7.488, 11.427, 13.472], [9.92, 10.349, 8.612], [13.09, 6.945, 6.686], [1.669, 7.063, 4.124], [10.374, 12.529, 1.162], [4.053, 10.769, 13.339], [13.528, 4.171, 3.871], [11.92, 1.329, 3.173], [9.584, 13.993, 11.764], [6.634, 5.849, 10.263], [10.411, 5.515, 4.829], [7.439, 13.257, 8.702], [0.206, 10.545, 3.049], [8.867, 7.916, 2.368], [3.632, 0.944, 6.853], [4.84, 9.603, 6.527], [6.731, 0.054, 5.115], [0.335, 10.936, 6.746], [0.365, 8.582, 12.085], [0.963, 12.126, 10.134]], "Si": [[3.952, 13.088, 13.207], [3.969, 1.642, 1.024], [6.407, 4.049, 8.866], [9.841, 4.049, 8.576], [1.581, 7.285, 13.539], [11.855, 5.485, 3.063], [5.786, 11.291, 11.93], [8.167, 13.188, 6.504], [4.064, 2.205, 8.717], [0.203, 5.721, 5.275], [14.145, 12.001, 4.767], [1.328, 12.682, 7.929], [10.293, 0.119, 13.907], [8.45, 6.471, 4.091], [6.196, 9.008, 4.784], [0.572, 7.161, 2.118], [12.089, 13.308, 2.555], [11.145, 2.293, 1.255], [8.861, 5.52, 10.755], [0.527, 6.167, 8.083], [1.376, 7.103, 10.673], [8.175, 11.255, 9.527]]}}, "run_times": ["melt and quench on a learned NEP in LAMMPS, and an anneal on PET-MAD-S 1.6, 6 runs (96 to 102 atoms): 1,223 to 1,539 s each on 4 vCPUs (AMD EPYC).", "r²SCAN+rVV10 relaxation in VASP, 6 runs (96 to 102 atoms): 349 to 1,909 s each on 16 vCPUs (AMD EPYC, Intel Xeon).", "r²SCAN response to a field in VASP, 4 runs (96 to 102 atoms): 1,019 to 3,028 s each on 16 vCPUs (AMD EPYC, Intel Xeon).", "r²SCAN+rVV10 force constants in VASP, 4 runs (96 to 102 atoms): 541 to 732 s each on 16 vCPUs (AMD EPYC).", "r²SCAN+rVV10 elastic constants in VASP, 6 runs (96 to 102 atoms): 704 to 1,163 s each on 16 vCPUs (AMD EPYC, Intel Xeon).", "HSE06 levels in VASP, 4 runs (96 to 102 atoms): 160 to 220 s each on 16 vCPUs (AMD EPYC, Intel Xeon).", "r²SCAN optical spectrum in VASP, 4 runs (96 to 102 atoms): 395 to 635 s each on 16 vCPUs (AMD EPYC, Intel Xeon)."]}